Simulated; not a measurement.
{"formula": "KTi5S8", "space_group": "C2/m", "property": "orbital make-up of the electronic states", "method": {"name": "r²SCAN, with Löwdin's projections of the states", "program": "our DFT code", "known_error": "In our tests on 61 crystals, our DFT code and VASP agreed within 0.05 eV on a centre and 1 point on a share nine times in ten, but another choice of orbitals often changes a share by 10 to 60% of itself, and typically moves a centre by 0.1 eV, or by 0.3 for an early metal's d and 0.7 for a metal's p."}, "notes": ["Our DFT code projects the states on free atoms' orbitals, made orthogonal by Löwdin's method, and our own script averages over energy, so counts and shares are approximate.", "A shell's centre is the mean energy of the middle 80% of its filled states, over all its element's atoms, and its marks are the means around their 10% and 90% points. Its count includes its share of the bonds, so a formally empty shell has one too.", "Energies are from the Fermi level, and states are counted down to −17 eV. A shell may have gaps between its marks, so its centre is a mean and needn't be a level. Weight in a distant band can pull a mark far out, and the centre too.", "Densities of states are of both spins, and are converged to about 5%, except beside narrow peaks and in dips. Those at the Fermi level are averaged over about 0.1 eV, so beside a steep edge they take in its tail.", "The empty d shell of K isn't projected on, though those of Ca, Sr and Ba are. So the other atoms' figures take in part of that weight, and can read up to about a fifth higher than they would beside one of those three.", "The rest of the states lies in shells that aren't named, such as most elements' outer s, or in no orbital, as between the atoms. Most metals' empty p shells aren't projected on, so their neighbours' counts and shares take in part of that weight.", "The remaining notes are on the crystal's structure and ground state.", "Without a U, r²SCAN can turn an insulating sulfide or selenide with moments into a metal, as r²SCAN did GaV₄S₈ in our tests, though most such metals had no gap in HSE06 either.", "r²SCAN can give a metal moments that are too large, or that the real one lacks, and can choose the wrong order."], "values": {"filled_shells": {"K 3p": {"electrons_per_atom": 6.0, "centre_eV": -14.96, "lower_mark_eV": -15.2, "upper_mark_eV": -14.7}, "Ti 3d": {"electrons_per_atom": 2.8, "centre_eV": -3.07, "lower_mark_eV": null, "upper_mark_eV": -0.2}, "S 3p": {"electrons_per_atom": 4.7, "centre_eV": -4.08, "lower_mark_eV": -5.9, "upper_mark_eV": -2.5}}, "states_at_the_fermi_level_per_eV_per_atom": 0.35, "mean_states_per_eV_per_atom_in_ranges_from_the_fermi_level": {"−1.5 to 0 eV": 0.25, "−0.3 to 0 eV": 0.57, "0 to 0.3 eV": 0.42, "0 to 1.5 eV": 0.84}, "shares_at_the_fermi_level_percent": {"Ti 3d": 85, "S 3p": 10, "the rest": 4}, "states_at_the_fermi_level_per_eV_per_atom_of_its_element": {"Ti 3d": 0.83, "S 3p": 0.064}}, "structure": {"cell": {"a": 17.78, "b": 3.46, "c": 8.898, "beta": 104.83}, "sites": [["K", "2a", 0, 0, 0], ["Ti", "2d", 0, 0.5, 0.5], ["Ti", "4i", 0.1636, 0, 0.4916], ["Ti", "4i", 0.2069, 0, 0.8504], ["S", "4i", 0.0761, 0, 0.6623], ["S", "4i", 0.2583, 0, 0.3316], ["S", "4i", 0.3381, 0, 0.0046], ["S", "4i", 0.4122, 0, 0.6727]], "relaxed_in": "r²SCAN", "starting_structure": "a calculated one, made by putting other elements into a structure from the Materials Project or the Crystallography Open Database and relaxing it with the learned potential PET-OMat"}, "ground_state": {"method": "r²SCAN", "program": "our DFT code", "energy_above_hull_meV_per_atom": 2, "magnetic_order": "antiferromagnetic"}, "notes_on_the_results": {"notes": ["Part of Ti 3d lies far down, among the s bands, which pull its lower mark down to −8.0 eV, so that isn't given as a value.", "Within 1.5 eV of the Fermi level the density of states, per eV and atom and averaged over about 0.1 eV, is highest (1.17) at +1.30 eV. Unaveraged, it is under 0.002, as in a gap or a very light band, from about −1.22 to −0.97 eV."]}, "run_times": {"this_property": ["Our DFT code, r²SCAN single point with density of states (28 atoms, 11×11×11 k-mesh, 19×19×19 k-mesh for the density of states, spin-polarised): 19 min on 32 vCPUs (AMD EPYC)."]}}